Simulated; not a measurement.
{"formula": "Na4Ge2Se5", "space_group": "P-1", "property": "electric field gradients and quadrupole couplings", "method": {"name": "r²SCAN+rVV10", "program": "dft", "known_error": "In our tests on 74 crystals, 83 quadrupole couplings of various elements lay typically 10% from the measured ones, and within 25% four times in five, though small ones can be far off."}, "notes": ["The gradients are for atoms at rest. Vzz is the tensor's principal value of largest size. A coupling is the size of eQVzz/h, for the isotope's tabulated quadrupole moment Q (Stone, IAEA, INDC(NDS)-0833, 2021). A site's number counts its element's sites in the structure's order.", "The remaining notes are on the crystal's structure and ground state.", "The gap in r²SCAN+rVV10 is typically 20 to 30% too narrow, by our tests."], "caution": "Some of these results are doubtful; see the notes after them.", "values": {"sites": {"Na1": {"Vzz_1e21_V_per_m2": 0.45, "asymmetry": 0.79, "Vzz_axis": "towards a neighbouring Se", "isotope": "23Na", "quadrupole_coupling_size_MHz": 1.12, "highest_NQR_line_MHz": 0.616}, "Na2": {"Vzz_1e21_V_per_m2": 0.93, "asymmetry": 0.22, "Vzz_axis": "towards a neighbouring Se", "isotope": "23Na", "quadrupole_coupling_size_MHz": 2.34, "highest_NQR_line_MHz": 1.18}, "Na3": {"Vzz_1e21_V_per_m2": -0.84, "asymmetry": 0.83, "Vzz_axis": "towards a neighbouring Se", "isotope": "23Na", "quadrupole_coupling_size_MHz": 2.11, "highest_NQR_line_MHz": 1.17}, "Na4": {"Vzz_1e21_V_per_m2": -0.22, "asymmetry": 0.19, "Vzz_axis": "at 47° to its shortest bond (to Se)", "isotope": "23Na", "quadrupole_coupling_size_MHz": 0.541, "highest_NQR_line_MHz": 0.272}, "Na5": {"Vzz_1e21_V_per_m2": -0.69, "asymmetry": 0.49, "Vzz_axis": "towards a neighbouring Se", "isotope": "23Na", "quadrupole_coupling_size_MHz": 1.73, "highest_NQR_line_MHz": 0.897}, "Ge1": {"Vzz_1e21_V_per_m2": 8.79, "asymmetry": 0.5, "isotope": "73Ge", "quadrupole_coupling_size_MHz": 41.7, "highest_NQR_line_MHz": 6.8}, "Ge2": {"Vzz_1e21_V_per_m2": 9.15, "asymmetry": 0.53, "isotope": "73Ge", "quadrupole_coupling_size_MHz": 43.4, "highest_NQR_line_MHz": 7.06}, "Se1": {"Vzz_1e21_V_per_m2": 35.7, "asymmetry": 0.14}, "Se2": {"Vzz_1e21_V_per_m2": 34.4, "asymmetry": 0.14}, "Se3": {"Vzz_1e21_V_per_m2": 37.0, "asymmetry": 0.13}, "Se4": {"Vzz_1e21_V_per_m2": -30.1, "asymmetry": 0.63}, "Se5": {"Vzz_1e21_V_per_m2": 35.5, "asymmetry": 0.13}}}, "structure": {"cell": {"a": 7.017, "b": 8.034, "c": 10.609, "alpha": 73.48, "beta": 70.9, "gamma": 81.74}, "sites": [["Na", "1a", 0, 0, 0], ["Na", "1h", 0.5, 0.5, 0.5], ["Na", "2i", 0.0858, 0.4803, 0.3148], ["Na", "2i", 0.2045, 0.9998, 0.5923], ["Na", "2i", 0.2728, 0.493, 0.8967], ["Ge", "2i", 0.382, 0.1577, 0.1671], ["Ge", "2i", 0.4258, 0.8428, 0.2299], ["Se", "2i", 0.057, 0.245, 0.1539], ["Se", "2i", 0.1623, 0.7485, 0.43], ["Se", "2i", 0.2558, 0.2463, 0.7451], ["Se", "2i", 0.3555, 0.742, 0.0521], ["Se", "2i", 0.4609, 0.2541, 0.33]], "relaxed_in": "r²SCAN+rVV10", "starting_structure": "a calculated one from the Materials Project"}, "ground_state": {"method": "r²SCAN+rVV10", "program": "dft", "energy_above_hull_meV_per_atom": 0, "magnetic_order": "none"}, "notes_on_the_results": {"notes": ["Where the asymmetry is near 1, Vzz's sign and axis say little."]}, "run_times": {"this_property": ["r²SCAN+rVV10 single point with electric field gradients (22 atoms, 72 k-points): 28 s on 16 vCPUs (AMD EPYC)."]}}